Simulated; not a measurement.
{"formula": "La3Ni2", "space_group": "C2/m", "property": "magnetic moments under pressure", "method": {"name": "r²SCAN, from cells of slightly less and more volume with the shape and atoms relaxed, at 0 K", "program": "dft", "known_error": "In our tests of r²SCAN on three strongly magnetic metals, the net moment's fall with pressure was within 12% of the measured one in two of them, but three times too small in YFe₂, and in 29 crystals whose d ln m/d ln V was 1 or more, another meta-GGA found no magnetic order in half, and typically differed by a factor of two in the rest."}, "caution": "Some of these results are doubtful; see the notes after them.", "structure": {"cell": {"a": 14.037, "b": 3.81, "c": 10.349, "beta": 109.83}, "sites": [["La", "4i", 0.1072, 0, 0.182], ["La", "4i", 0.3596, 0, 0.1328], ["La", "4i", 0.3713, 0, 0.4891], ["Ni", "4i", 0.0317, 0, 0.6414], ["Ni", "4i", 0.2388, 0, 0.7347]], "relaxed_in": "r²SCAN", "starting_structure": "a calculated one from the Open Quantum Materials Database"}, "values": {"log_moment_slope_with_log_volume": null, "hydrostatic_bulk_modulus_GPa": 39.5}, "ground_state": {"method": "r²SCAN", "program": "dft", "energy_above_hull_meV_per_atom": 5, "magnetic_order": "ferromagnetic", "kind_of_order_is_decided_in_this_method": false}, "notes_on_the_results": {"notes": ["With 2% less and more volume (steps of 0.02 in ln V), and the shape and atoms relaxed, in the same magnetic order, the pressure changes by +0.83 and −0.75 GPa, which is a bulk modulus of 39.5 GPa. Each 1% of volume changes a by 0.45%, b by 0.17% and c by 0.54%, and the angles too.", "The integral of the spin density's size, which is 0.14 μB per atom, changes by −0.52% when squeezed and by −1.16% when stretched. Those make no single slope, as where the spin state changes. The squeezed side alone gives a d ln m/d ln V of 0.26 and the stretched side −0.58, and neither counts as a result.", "The remaining notes are on the crystal's structure and ground state.", "The magnetic order is undecided, since a rougher run with opposed spins, which are slight within the atomic spheres, ended near or below parallel spins and wasn't followed up. DFT often gives a metal weak moments that the real one lacks, so this one's may not be real."]}, "run_times": {"this_property": ["r²SCAN relaxation in a fixed cell, 9 runs (10 atoms, 400 k-points, spin-polarised): from 65 s (3 steps) to 7.0 min (5 steps) on 16 vCPUs, summing to 22 min."]}}